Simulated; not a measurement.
{"formula": "MgCdSi2P4", "space_group": "I-4", "property": "infrared spectrum", "method": {"name": "r²SCAN, from the harmonic vibrations at Γ and the Born charges", "program": "dft", "known_error": "In our tests of r²SCAN on 200 measured infrared and Raman lines of 41 crystals, half of the frequencies were within 1.6% and nine in ten within 7%, soft ones worst, but no intensity was compared with a measurement."}, "notes": ["By symmetry, the optical modes are 3A, seen in Raman spectra alone; and 6B + 6E, seen in both Raman and infrared spectra.", "The lines are at their harmonic, transverse frequencies. Stability away from Γ wasn't calculated. Only some are described one by one, mostly the strongest. Intensities are areas, averaged over directions and for a mole of the formula as it's written. A relative one has the largest as 100. Brackets give the direction of the field that is absorbed. Only the main shares of the kinetic energy are given. A line with no motion named may still stretch bonds.", "The remaining notes are on the crystal's structure and ground state.", "The gap in r²SCAN is typically 20 to 30% too narrow, by our tests."], "values": {"infrared_active_lines": 12, "strongest_line_cm-1": 479, "its_intensity_km_per_mol": 1621, "total_intensity_km_per_mol": 3513, "highest_polar_longitudinal_frequency_cm-1": 511, "lines": [{"frequency_cm-1": 92, "symmetry": "E (⊥ c)", "relative_intensity": 0, "raman_active": true, "kinetic_energy": "Cd 44%, P 32%, Mg 15%"}, {"frequency_cm-1": 189, "symmetry": "E (⊥ c)", "relative_intensity": 4, "raman_active": true, "kinetic_energy": "P 45%, Si 29%, Mg 17%"}, {"frequency_cm-1": 258, "symmetry": "E (⊥ c)", "relative_intensity": 10, "raman_active": true, "kinetic_energy": "P 63%, Si 23%"}, {"frequency_cm-1": 301, "symmetry": "B (∥ c)", "relative_intensity": 16, "raman_active": true, "kinetic_energy": "P 78%"}, {"frequency_cm-1": 337, "symmetry": "E (⊥ c)", "relative_intensity": 21, "raman_active": true, "kinetic_energy": "Mg 57%, P 35%"}, {"frequency_cm-1": 357, "symmetry": "B (∥ c)", "relative_intensity": 13, "raman_active": true, "kinetic_energy": "P 45%, Mg 32%, Si 22%"}, {"frequency_cm-1": 452, "symmetry": "E (⊥ c)", "relative_intensity": 12, "raman_active": true, "kinetic_energy": "Si 58%, P 41%", "motion": "stretches Si–P"}, {"frequency_cm-1": 476, "symmetry": "B (∥ c)", "relative_intensity": 38, "raman_active": true, "kinetic_energy": "P 55%, Si 45%", "motion": "stretches Si–P"}, {"frequency_cm-1": 479, "symmetry": "E (⊥ c)", "relative_intensity": 100, "raman_active": true, "kinetic_energy": "Si 54%, P 45%", "motion": "stretches Si–P"}], "all_absorbing_lines_cm-1": [92, 101, 172, 189, 258, 301, 337, 357, 443, 452, 476, 479], "their_relative_intensities": [1, 0, 0, 4, 10, 16, 21, 13, 2, 12, 38, 100]}, "structure": {"cell": {"a": 5.703, "c": 10.351}, "sites": [["Mg", "2a", 0, 0, 0], ["Cd", "2c", 0, 0.5, 0.25], ["Si", "2b", 0, 0, 0.5], ["Si", "2d", 0, 0.5, 0.75], ["P", "8g", 0.2057, 0.253, 0.6232]], "relaxed_in": "r²SCAN", "starting_structure": "a calculated one from the Open Quantum Materials Database"}, "ground_state": {"method": "r²SCAN", "program": "dft", "energy_above_hull_meV_per_atom": 0, "magnetic_order": "none"}, "notes_on_the_results": {"notes": ["The Born charges, as means over directions and each element's atoms, are 1.99 for Mg, 1.94 for Cd, 2.34 for Si and −2.15 for P."]}, "run_times": {"this_property": ["r²SCAN DFPT Γ-point phonons, permittivity and Born charges with their ground state (8 atoms, 5×5×5 k-mesh, 6×6×6 k-mesh for the field's response in a reduced basis): 3.0 min on 16 vCPUs (Intel Xeon)."]}}